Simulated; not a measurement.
{"formula": "AgHgSe", "space_group": "C2/m", "property": "orbital make-up of the electronic states", "method": {"name": "r²SCAN+rVV10, with Löwdin's projections of the states", "program": "our DFT code", "known_error": "In our tests on 61 crystals, our DFT code and VASP agreed within 0.05 eV on a centre and 1 point on a share nine times in ten, but another choice of orbitals often changes a share by 10 to 60% of itself, and typically moves a centre by 0.1 eV, or by 0.3 for an early metal's d and 0.7 for a metal's p."}, "notes": ["Our DFT code projects the states on free atoms' orbitals, made orthogonal by Löwdin's method, and our own script averages over energy, so counts and shares are approximate.", "A shell's centre is the mean energy of the middle 80% of its filled states, over all its element's atoms, and its marks are the means around their 10% and 90% points. Its count includes its share of the bonds, so a formally empty shell has one too.", "Energies are from the valence-band top, and states are counted down to −12 eV, or −17 for Hg 5d and Se 4p. A shell may have gaps between its marks, so its centre is a mean and needn't be a level. Weight in a distant band can pull a mark far out, and the centre too.", "The shares of the highest filled and the lowest empty state are means over any states that are degenerate with them. Those within 0.3 eV can differ, since a flatter band nearby can outweigh that state.", "These states are calculated without spin–orbit coupling, which would split Hg 5d and Se 4p.", "The remaining notes are on the crystal's structure and ground state.", "r²SCAN+rVV10 puts Cu's and Ag's filled d levels too high, so such a compound's gap is typically 0.6 to 1.1 eV too narrow, and can close."], "caution": "Some of these results are doubtful; see the notes after them.", "structure": {"cell": {"a": 6.148, "b": 5.967, "c": 8.257, "beta": 103.69}, "sites": [["Ag", "4e", 0.25, 0.25, 0], ["Hg", "4i", 0.1401, 0, 0.4035], ["Se", "4i", 0.4429, 0, 0.2373]], "relaxed_in": "r²SCAN+rVV10", "starting_structure": "a calculated one from the Alexandria database"}, "values": {"filled_shells": {"Ag 4d": {"electrons_per_atom": 9.8, "centre_eV": -3.97, "lower_mark_eV": -5.0, "upper_mark_eV": -2.7}, "Hg 5d": {"electrons_per_atom": 9.9, "centre_eV": -6.7, "lower_mark_eV": -7.7, "upper_mark_eV": -6.0}, "Se 4p": {"electrons_per_atom": 4.9, "centre_eV": -2.73, "lower_mark_eV": -5.8, "upper_mark_eV": -0.8}}, "shares_within_0.3_eV_of_the_valence_band_top_percent": {"Se 4p": 61, "Ag 4d": 21, "Hg 5d": 1, "the rest": 17}, "shares_within_0.3_eV_of_the_conduction_band_bottom_percent": {"Se 4p": 27, "Hg 5d": 4, "Ag 4d": 2, "the rest": 68}, "shares_of_the_highest_filled_state_percent": {"Se 4p": 56, "Ag 4d": 19, "Hg 5d": 1, "the rest": 24}, "shares_of_the_lowest_empty_state_percent": {"Se 4p": 28, "Hg 5d": 4, "the rest": 68}}, "ground_state": {"method": "r²SCAN+rVV10", "program": "our DFT code", "energy_above_hull_meV_per_atom": 38, "magnetic_order": "none"}, "notes_on_the_results": {"notes": ["The rest of the states lies in shells that aren't named, such as most elements' outer s, or in no orbital, as between the atoms. At the conduction-band bottom it is so large that the named shells are a poor description. Most metals' empty p shells aren't projected on, so their neighbours' counts and shares take in part of that weight."]}, "run_times": {"this_property": ["Our DFT code, r²SCAN+rVV10 single point with density of states (6 atoms, 196 k-points, 1,183-point k-mesh for the density of states): 12 s on 16 vCPUs (AMD EPYC)."]}}